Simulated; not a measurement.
{"formula": "BaSm2Ti3O10", "space_group": "Cmcm", "property": "Bader charges", "method": {"name": "r²SCAN, with Bader's analysis of the density", "program": "our DFT code", "known_error": "In our tests on ten compounds of lanthanides with 4f in the core, our DFT code's charge on the lanthanide was 0.03 to 0.08 e higher than VASP's, and no other element's differed by more."}, "notes": ["Sites are numbered by element in the order of the structure's list, and are given only where an element's atoms differ by 0.05 e or more.", "A Bader charge is not an oxidation state: in a salt it's usually smaller, and in an alloy it also counts how the atoms share the space.", "Our own script averages the atoms' charges, and gives any maximum of the density on a bond between two like atoms of a non-metal or metalloid to those atoms.", "The remaining notes are on the crystal's structure and ground state.", "Sm is calculated as trivalent, with its 4f electrons held in the core, so their moment and levels are left out. Its PAW file is pslibrary's, regenerated with an added f projector that was set by agreement with VASP.", "Sm's empty 4f level may really lie below the conduction band, and narrow the gap.", "The gap in r²SCAN is usually too narrow, unless a real 4f level lies inside it."], "structure": {"cell": {"a": 3.88, "b": 28.057, "c": 7.603}, "sites": [["Ba", "4c", 0, 0.2565, 0.25], ["Sm", "4c", 0, 0.4273, 0.25], ["Sm", "4c", 0, 0.5805, 0.25], ["Ti", "4a", 0, 0, 0], ["Ti", "8f", 0, 0.1454, 0.5053], ["O", "4b", 0, 0.5, 0], ["O", "4c", 0, 0.1472, 0.25], ["O", "4c", 0, 0.8787, 0.25], ["O", "4c", 0, 0.9812, 0.25], ["O", "8f", 0, 0.0664, 0.0599], ["O", "8f", 0, 0.2068, 0.5481], ["O", "8f", 0, 0.3705, 0.008]], "relaxed_in": "r²SCAN", "starting_structure": "a calculated one from the Materials Project"}, "values": {"mean_charges_e": {"Ba": 1.63, "Sm": 2.23, "Ti": 2.32, "O": -1.3}, "charges_of_unlike_sites_e": {"O1": -1.34, "O2": -1.29, "O3": -1.32, "O4": -1.34, "O5": -1.34, "O6": -1.22, "O7": -1.32}, "mean_basin_volumes_Å3": {"Ba": 24.9, "Sm": 14.8, "Ti": 6.9, "O": 13.2}}, "ground_state": {"method": "r²SCAN", "program": "our DFT code", "energy_above_hull_meV_per_atom": 18, "magnetic_order_without_4f_moments": "none"}, "run_times": {"this_property": ["Our DFT code, r²SCAN single point with Bader charges (32 atoms, 120 k-points): 30 s on 16 vCPUs (AMD EPYC)."]}}